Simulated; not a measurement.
{"formula": "MgCoNi", "space_group": "Imma", "property": "orbital make-up of the electronic states", "method": {"name": "r²SCAN, with Löwdin's projections of the states", "program": "our DFT code", "known_error": "In our tests on 61 crystals, our DFT code and VASP agreed within 0.05 eV on a centre and 1 point on a share nine times in ten, but another choice of orbitals often changes a share by 10 to 60% of itself, and typically moves a centre by 0.1 eV, or by 0.3 for an early metal's d and 0.7 for a metal's p."}, "notes": ["Our DFT code projects the states on free atoms' orbitals, made orthogonal by Löwdin's method, and our own script averages over energy, so counts and shares are approximate.", "A shell's centre is the mean energy of the middle 80% of its filled states, over all its element's atoms, and its marks are the means around their 10% and 90% points. Its count includes its share of the bonds, so a formally empty shell has one too.", "Energies are from the Fermi level, and states are counted down to −12 eV. A shell may have gaps between its marks, so its centre is a mean and needn't be a level. Weight in a distant band can pull a mark far out, and the centre too.", "Densities of states are of both spins, and are converged to about 5%, except beside narrow peaks and in dips. Those at the Fermi level are averaged over about 0.1 eV, so beside a steep edge they take in its tail.", "The rest of the states lies in shells that aren't named, such as most elements' outer s, or in no orbital, as between the atoms. Most metals' empty p shells aren't projected on, so their neighbours' counts and shares take in part of that weight.", "The remaining notes are on the crystal's structure and ground state.", "r²SCAN puts the magnetic metals Cr, Fe and Co too low in energy beside many of their compounds, so one that has been made can seem unstable, most of all where that element is among its competing phases.", "r²SCAN can give a metal moments that are too large, or that the real one lacks, and can choose the wrong order."], "values": {"filled_shells": {"Co 3d": {"electrons_per_atom": 7.8, "centre_eV": -2.75, "lower_mark_eV": -4.5, "upper_mark_eV": -0.8}, "Ni 3d": {"electrons_per_atom": 8.9, "centre_eV": -2.09, "lower_mark_eV": -3.7, "upper_mark_eV": -0.8}}, "states_at_the_fermi_level_per_eV_per_atom": 0.52, "mean_states_per_eV_per_atom_in_ranges_from_the_fermi_level": {"−1.5 to 0 eV": 1.04, "−0.3 to 0 eV": 0.65, "0 to 0.3 eV": 0.48, "0 to 1.5 eV": 0.73}, "shares_at_the_fermi_level_percent": {"Co 3d": 45, "Ni 3d": 27, "the rest": 28}, "states_at_the_fermi_level_per_eV_per_atom_of_its_element": {"Co 3d": 0.7, "Ni 3d": 0.43}}, "structure": {"cell": {"a": 4.65, "b": 4.962, "c": 6.856}, "sites": [["Mg", "4e", 0, 0.25, 0.6242], ["Co", "4c", 0.25, 0.25, 0.25], ["Ni", "4a", 0, 0, 0]], "relaxed_in": "r²SCAN", "starting_structure": "a calculated one from the Alexandria database"}, "ground_state": {"method": "r²SCAN", "program": "our DFT code", "energy_above_hull_meV_per_atom": 31, "magnetic_order": "ferromagnetic"}, "notes_on_the_results": {"notes": ["Within 1.5 eV of the Fermi level the density of states, per eV and atom and averaged over about 0.1 eV, is highest (1.59) at the lower end of that range. Within 1.5 eV of the Fermi level it is lowest (0.35) at the upper end of that range."]}, "run_times": {"this_property": ["Our DFT code, r²SCAN single point with density of states (6 atoms, 11×11×11 k-mesh, 19×19×19 k-mesh for the density of states, spin-polarised): 61 s on 16 vCPUs (AMD EPYC)."]}}